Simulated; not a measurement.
{"formula": "Tl2PuGeTe4", "space_group": "P2/m", "property": "orbital make-up of the electronic states", "method": {"name": "r²SCAN+rVV10, with Löwdin's projections of the states", "program": "our DFT code", "known_error": "In our tests on 61 crystals, our DFT code and VASP agreed within 0.05 eV on a centre and 1 point on a share nine times in ten, but another choice of orbitals often changes a share by 10 to 60% of itself, and typically moves a centre by 0.1 eV, or by 0.3 for an early metal's d and 0.7 for a metal's p."}, "notes": ["Our DFT code projects the states on free atoms' orbitals, made orthogonal by Löwdin's method, and our own script averages over energy, so counts and shares are approximate.", "A shell's centre is the mean energy of the middle 80% of its filled states, over all its element's atoms, and its marks are the means around their 10% and 90% points. Its count includes its share of the bonds, so a formally empty shell has one too.", "In reality the 5f states of Pu are much changed by spin–orbit coupling and by correlation, which are left out, so their figures are only a rough guide.", "Densities of states are of both spins, and are converged to about 5%, except beside narrow peaks and in dips. Those at the Fermi level are averaged over about 0.1 eV, so beside a steep edge they take in its tail.", "The rest of the states lies in shells that aren't named, such as most elements' outer s, or in no orbital, as between the atoms. Most metals' empty p shells aren't projected on, so their neighbours' counts and shares take in part of that weight.", "The d shell of Pu is wide enough to take in part of the neighbours' states, so its weight in the filled states and at the Fermi level can be too high.", "These states are calculated without spin–orbit coupling, which would split Te 5p and Tl 6p.", "The remaining notes are on the crystal's structure and ground state.", "A partly filled 5f shell has several states in r²SCAN, and a calculation can end in one that is up to 0.1 eV per atom above the lowest, with another gap and another ranking of the magnetic orders. In our tests, r²SCAN's volumes for metals with moments on plutonium ran from 6% too small to 10% too large.", "The ground state's moments on plutonium are the spins alone, without the orbital moments that spin–orbit coupling brings. The real moments on plutonium, and their order, may be quite different, and in many such metals they vanish.", "DFT can miss strong correlation in the 5f bands of plutonium, so the real states at the Fermi level may be quite different.", "The ground state's two gaps alone don't show whether spin–orbit coupling has inverted the bands.", "r²SCAN+rVV10 can give a metal moments that are too large, or that the real one lacks, and can choose the wrong order."], "caution": "The crystal's structure or ground state is in some doubt; see the notes after the results.", "values": {"filled_shells": {"Tl 6s": {"electrons_per_atom": 1.9, "centre_eV": -4.79, "lower_mark_eV": -6.1, "upper_mark_eV": -0.9}, "Tl 6p": {"electrons_per_atom": 1.1, "centre_eV": null, "lower_mark_eV": null, "upper_mark_eV": -1.0}, "Pu 6d": {"electrons_per_atom": 2.4, "centre_eV": null, "lower_mark_eV": null, "upper_mark_eV": -0.7}, "Pu 5f": {"electrons_per_atom": 5.2, "centre_eV": -1.45, "lower_mark_eV": -2.1, "upper_mark_eV": -0.5}, "Ge 4s": {"electrons_per_atom": 1.9, "centre_eV": -6.81, "lower_mark_eV": -10.4, "upper_mark_eV": -0.7}, "Ge 4p": {"electrons_per_atom": 2.0, "centre_eV": null, "lower_mark_eV": null, "upper_mark_eV": -1.5}, "Te 5s": {"electrons_per_atom": 1.7, "centre_eV": -10.71, "lower_mark_eV": -11.6, "upper_mark_eV": -7.9}, "Te 5p": {"electrons_per_atom": 4.2, "centre_eV": -2.07, "lower_mark_eV": -4.6, "upper_mark_eV": -0.6}}, "states_at_the_fermi_level_per_eV_per_atom": 0.14, "mean_states_per_eV_per_atom_in_ranges_from_the_fermi_level": {"−1.5 to 0 eV": 0.87, "−0.3 to 0 eV": 0.29, "0 to 0.3 eV": 0.81, "0 to 1.5 eV": 0.25}, "shares_at_the_fermi_level_percent": {"Pu 5f": 58, "Te 5p": 28, "Tl 6s": 4, "Ge 4s": 3, "Tl 6p": 3, "Pu 6d": 2, "Ge 4p": 1, "Te 5s": 1, "the rest": 1}, "states_at_the_fermi_level_per_eV_per_atom_of_its_element": {"Tl 6s": 0.021, "Tl 6p": 0.014, "Pu 6d": 0.02, "Pu 5f": 0.64, "Ge 4s": 0.028, "Ge 4p": 0.008, "Te 5s": 0.001, "Te 5p": 0.076}}, "structure": {"cell": {"a": 7.675, "b": 4.416, "c": 8.165, "beta": 107.67}, "sites": [["Tl", "1a", 0, 0, 0], ["Tl", "1e", 0.5, 0.5, 0], ["Pu", "1f", 0, 0.5, 0.5], ["Ge", "1g", 0.5, 0, 0.5], ["Te", "2m", 0.2432, 0, 0.7139], ["Te", "2n", 0.2658, 0.5, 0.2909]], "relaxed_in": "r²SCAN+rVV10", "starting_structure": "a calculated one from the Alexandria database"}, "ground_state": {"method": "r²SCAN+rVV10", "program": "our DFT code", "energy_above_hull_meV_per_atom": 70, "magnetic_order": "antiferromagnetic"}, "notes_on_the_results": {"notes": ["Part of Tl 6p lies far down, among the s bands, which pull its lower mark down to −10.9 eV, and can pull its centre too, which comes out at −3.70 eV, so neither is given as a value.", "Part of Pu 6d lies far down, among the s bands, which pull its lower mark down to −10.8 eV, and can pull its centre too, which comes out at −3.67 eV, so neither is given as a value.", "Part of Ge 4p lies far down, among the s bands, which pull its lower mark down to −9.5 eV, and can pull its centre too, which comes out at −3.39 eV, so neither is given as a value.", "Energies are from the Fermi level, and states are counted down to −12 eV, or −17 for Tl 6s, Tl 6p, Pu 6d, Ge 4s, Ge 4p, Te 5s and Te 5p. A shell may have gaps between its marks, so its centre is a mean and needn't be a level. Weight in a distant band can pull a mark far out, and the centre too.", "Within 1.5 eV of the Fermi level the density of states, per eV and atom and averaged over about 0.1 eV, is highest (1.24) at the lower end of that range. Unaveraged, it is under 0.002, as in a gap or a very light band, from about +0.83 to +1.48 eV.", "The remaining notes are on the crystal's structure and ground state.", "The ground state's bands, in r²SCAN+rVV10, touch or overlap only slightly, and that functional can close a real gap."]}, "run_times": {"this_property": ["Our DFT code, r²SCAN+rVV10 single point with density of states (16 atoms, 5×5×5 k-mesh, 9×9×9 k-mesh for the density of states, spin-polarised): 4.9 min on 16 vCPUs (Intel Xeon)."]}}